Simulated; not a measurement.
{"series": "Knocking the modifier's own atom off a monolayer of MoS₂, along the normal (4 in the cell, or 2.9 per nm²)", "what_changes": "the modifier, and with it the site", "about": "These values are gathered from the members' own records, and the series may have further members that aren't given here. A pair of members is compared in the methods that have both. The methods disagree on it if two put it in opposite orders, each by more than any stated margin, and it's otherwise too close to tell if one is within that margin. Signs are counted likewise. A percentage is null where the mean size is within the margin. Agreement between methods doesn't show that they're right.", "quantities": [{"quantity": "the least kick that takes it off, in eV", "methods_and_checks": ["Molecular dynamics in r²SCAN in VASP, on few k-points, with each threshold found to within 3%. Where surfaces are compared, each has one site, chosen for its few bonds to the host, and beside a foreign atom if any is. It needn't be the easiest site. A group's atoms all get the same velocity, and the threshold for a recoil of just one of them could be quite different. A sample was searched again in other functionals. Three thresholds in r²SCAN were checked against electron-beam damage. A threshold's largest part is the energy to free an atom, which was checked by 24 elements' cohesive energies, without zero-point or spin–orbit terms. In r²SCAN those are a mean of 0.36 eV (6%) off, and the differences between elements 0.51 eV (25%), of which 94% have the right sign. The three thresholds meet the marks that were set beforehand, and those differences miss theirs, of 20%. Neither check has a surface of this sort, so it's unchecked."], "members": [{"member": "added Cl: Cl from atom 49, with 1 bond to Mo", "r²SCAN": 3.32}, {"member": "added F: F from atom 49, with 1 bond to Mo", "r²SCAN": 5.4}]}, {"quantity": "the frozen removal energy, in eV", "methods_and_checks": ["In VASP, on few k-points. The energy to take the kicked atoms far away with every atom frozen, theirs and the slab's, as single points on the r²SCAN structure. The slab and the free atoms are each neutral, and each the lowest that a few starting spins led to. The other methods start from r²SCAN's electronic states, and only rVV10 has long-range dispersion. Nothing relaxes, so it's more than a desorption energy. It can't be measured."], "members": [{"member": "added Cl: Cl from atom 49, with 1 bond to Mo", "r²SCAN": 3.19, "r²SCAN+rVV10": 3.28, "PBEsol": 3.62, "RPBE": 2.98, "HSE06": 3.02}, {"member": "added F: F from atom 49, with 1 bond to Mo", "r²SCAN": 4.89, "r²SCAN+rVV10": 4.94, "PBEsol": 5.43, "RPBE": 4.75, "HSE06": 4.41}], "agreement": {"margin": 0.1, "all methods": {"on_each_member's_sign": {"agree": 2, "disagree": 0}, "on_each_pair's_order": {"agree": 1, "disagree": 0}}, "r²SCAN+rVV10 against r²SCAN": {"on_each_member's_sign": {"agree": 2, "disagree": 0}, "on_each_pair's_order": {"agree": 1, "disagree": 0}, "mean_difference": 0.07, "mean_absolute_difference_as_percent_of_the_mean_size": 1.7, "mean_absolute_difference_in_changes_between_members_as_percent_of_their_mean_size": 2.4}, "PBEsol against r²SCAN": {"on_each_member's_sign": {"agree": 2, "disagree": 0}, "on_each_pair's_order": {"agree": 1, "disagree": 0}, "mean_difference": 0.485, "mean_absolute_difference_as_percent_of_the_mean_size": 12.0, "mean_absolute_difference_in_changes_between_members_as_percent_of_their_mean_size": 6.5}, "RPBE against r²SCAN": {"on_each_member's_sign": {"agree": 2, "disagree": 0}, "on_each_pair's_order": {"agree": 1, "disagree": 0}, "mean_difference": -0.175, "mean_absolute_difference_as_percent_of_the_mean_size": 4.3, "mean_absolute_difference_in_changes_between_members_as_percent_of_their_mean_size": 4.1}, "HSE06 against r²SCAN": {"on_each_member's_sign": {"agree": 2, "disagree": 0}, "on_each_pair's_order": {"agree": 1, "disagree": 0}, "mean_difference": -0.325, "mean_absolute_difference_as_percent_of_the_mean_size": 8.0, "mean_absolute_difference_in_changes_between_members_as_percent_of_their_mean_size": 18.2}}}]}